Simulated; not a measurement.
{"formula": "CaIr4B4", "space_group": "P4_2/nmc", "property": "electric field gradients and quadrupole couplings", "method": {"name": "r²SCAN", "program": "dft", "known_error": "These runs use's own PAW data, which differ from the ground state's."}, "notes": ["The gradients are for atoms at rest. Vzz is the tensor's principal value of largest size. A coupling is the size of eQVzz/h, for the isotope's tabulated quadrupole moment Q (Stone, IAEA, INDC(NDS)-0833, 2021).", "Spin–orbit coupling is left out, which can move the gradients at and beside Ir. In our tests it moved some heavy elements' by next to nothing, and Bi's in Bi₂Se₃ by over half."], "caution": "Some of these results are doubtful; see the notes after them.", "values": {"sites": {"Ca": {"Vzz_1e21_V_per_m2": -3.11, "asymmetry": 0.0, "isotope": "43Ca", "quadrupole_coupling_size_MHz": 3.07, "highest_NQR_line_MHz": 0.658}, "Ir": {"Vzz_1e21_V_per_m2": 10.5, "asymmetry": 0.75, "Vzz_axis": "at right angles to c", "isotope": "191Ir", "quadrupole_coupling_size_MHz": 208, "highest_NQR_line_MHz": 113}, "B": {"Vzz_1e21_V_per_m2": 0.49, "asymmetry": 0.37, "isotope": "11B", "quadrupole_coupling_size_MHz": 0.482, "highest_NQR_line_MHz": 0.246}}}, "structure": {"origin_choice": 2, "cell": {"a": 5.388, "c": 7.365}, "sites": [["Ca", "2a", 0.75, 0.25, 0.75], ["Ir", "8g", 0.25, 0.5028, 0.6062], ["B", "8g", 0.25, 0.0739, 0.9038]], "relaxed_in": "r²SCAN", "starting_structure": "a calculated one from the Alexandria database"}, "ground_state": {"method": "r²SCAN", "program": "dft", "energy_above_hull_meV_per_atom": 96, "magnetic_order": "none"}, "notes_on_the_results": {"notes": ["By Löwdin's projections in the DFT code, Ir's d orbitals hold 7.86 electrons, and dxy + dx²−y² − (dxz + dyz)/2 − dz² is −0.06, with z along the axis of Vzz. These counts move charge from anions to cations, so they compare only between sites with like neighbours, and to about 0.03 electron. A positive imbalance makes Vzz more positive, but uneven p orbitals, which aren't counted, often outweigh it.", "The gradient at Ir is less sure than the known error says.", "At Ca and B, a coarser mesh of k-points may change the gradient by up to a quarter, or by 0.04 × 10²¹ V/m² where it is small.", "The remaining notes are on the crystal's structure and ground state.", "The crystal lies 96 meV per atom above another structure of this formula, one from Alexandria in space group P4_2/n."]}, "run_times": {"this_property": ["r²SCAN single point with electric field gradients (18 atoms, 864 k-points): 99 s on 4 vCPUs (Intel Xeon).", "r²SCAN single point with electric field gradients on a coarser k-mesh as a check (18 atoms, 400 k-points): 41 s on 4 vCPUs (Intel Xeon).", "r²SCAN single point (18 atoms, 400 k-points): 56 s on 4 vCPUs (Intel Xeon).", "Together these used 13 vCPU-minutes."]}}